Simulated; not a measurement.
{"formula": "La3CoBi", "space_group": "Cmmm", "property": "relaxed structure and formation energy", "method": {"name": "r²SCAN+rVV10", "program": "our DFT code"}, "notes": ["A learned potential took the relaxation's first steps, and DFT finished it. No distortion of lower symmetry was looked for, except any that an order of spins or orbitals brings, so the crystal may be unstable against one.", "In our tests the cohesive energies of 22 transition metals missed by 0.4 eV per atom on average, and a compound carries its elements' errors in proportion.", "Without spin–orbit coupling, which lowers free atoms of Tl, Pb, Bi and Po, the cohesive energy is too high.", "The states at the Fermi level are averaged over about 0.1 eV.", "A label such as La1 counts that element's sites, in the structure's order.", "r²SCAN puts the magnetic metals Cr, Fe and Co too low in energy beside many of their compounds, so one that has been made can seem unstable, most of all where that element is among its competing phases. In our tests, the formation energies of CoSb, Co₂P, Zr₂Co, HfCo₂, FeGe, FeSi and Cr₃Si lay about 0.1 to 0.2 eV per atom above measured ones, but those of Pt's alloys with Cr or Fe (CrPt₃, FePt, FePt₃ and Fe₃Pt) lay about as far below."], "structure": {"cell": {"a": 7.817, "b": 15.19, "c": 4.897}, "sites": [["La", "4e", 0.25, 0.25, 0], ["La", "4g", 0.1974, 0, 0], ["La", "4j", 0, 0.379, 0.5], ["Co", "4i", 0, 0.4032, 0], ["Bi", "4j", 0, 0.1442, 0.5]], "relaxed_in": "r²SCAN+rVV10", "before_relaxation": {"source": "a calculated one from the Alexandria database", "space_group": "Cmmm", "cell": {"a": 7.817, "b": 15.222, "c": 5.015}, "sites": [["La", "4e", 0.25, 0.25, 0], ["La", "4g", 0.1985, 0, 0], ["La", "4j", 0, 0.3765, 0.5], ["Co", "4i", 0, 0.4033, 0], ["Bi", "4j", 0, 0.1428, 0.5]]}}, "values": {"formation_energy_eV_per_atom": -0.523, "energy_above_hull_meV_per_atom": 62, "cohesive_energy_eV_per_atom": 4.57, "band_gap_eV": 0.0, "states_at_fermi_level_per_eV_per_atom": 0.77, "unenhanced_sommerfeld_coefficient_mJ_per_K2_per_mol_of_atoms": 1.82, "density_g_per_cm3": 7.82, "volume_Å3_per_atom": 29.08, "magnetic_order": "antiferromagnetic", "kind_of_order_is_decided_in_this_method": true, "net_moment_μB_per_formula_unit": 0.0, "formation_energy_with_spin_orbit_eV_per_atom": -0.511, "band_gap_with_spin_orbit_eV": 0.0, "states_at_fermi_level_with_spin_orbit_per_eV_per_atom": 0.77, "dimensions_of_bonding": 3, "is_polar": false, "nearest_neighbours_Å": {"La–Co": 2.48, "La–Bi": 3.52}, "neighbours": {"La1": "2 Co at 3.04 Å (180° apart), 4 Bi at 3.52 Å and 8 La (4 at 3.70, 2 at 3.82 and 2 at 3.91 Å)", "La2": "2 Co at 2.79 Å (64° apart), 7 La (1 at 3.09, 2 at 3.82 and 4 at 3.87 Å) and 4 Bi at 3.63 Å", "La3": "2 Co at 2.48 Å (163° apart), 3 Bi (1 at 3.57 and 2 at 3.92 Å) and 9 La (1 at 3.68, 4 at 3.70 and 4 at 3.87 Å)", "Co": "6 La (2 at 2.48, 2 at 2.79 and 2 at 3.04 Å, the nearest two 163° apart) and 1 Co at 2.94 Å", "Bi": "11 La at 3.52 to 3.92 Å"}, "lowest_mixture_of_other_formulas": [{"formula": "La5CoBi2", "space_group": "Pbam", "share_of_atoms": 0.8, "formation_energy_eV_per_atom": -0.718, "structure_is_from": "Alexandria"}, {"formula": "LaCo", "space_group": "P6_3/mmc", "share_of_atoms": 0.2, "formation_energy_eV_per_atom": null, "structure_is_from": "our own calculations"}], "energy_above_that_mixture_meV_per_atom": 62}, "notes_on_the_results": {"notes": ["The values with spin–orbit coupling rest on a further run, with no atom moved and the spins started along c. All the others leave it out. In our tests on six compounds, our DFT code and VASP differed by 0.01 eV per atom on average in the coupling's effect on the formation energy. The coupling's change in the states at the Fermi level is only rough, above all near a band's edge, since its tetrahedra aren't corrected for the bands' curvature.", "The hull is built from a list of measured and predicted phases of these elements, in the same method. Most of those were relaxed by a learned potential and then loosely by DFT, which in a few left the potential's cell as it was. Unlike the crystal, the competing phases and elements weren't searched for opposed orders of spins that no one atom holds, which could lower some of them.", "The formation energy is relative to double hcp La, ferromagnetic fcc Co (lower in r²SCAN+rVV10 than its usual form) and rhombohedral Bi.", "Another structure of this formula, one built by analogy with a form of La₃CoSb, in space group Pnma, lies 61 meV per atom below the crystal. That structure has a formation energy of −0.585 eV per atom and 30.1 Å³ per atom, and is listed with 20 atoms in its primitive cell. On its own mesh of k-points, that structure's gap is zero in r²SCAN+rVV10.", "Each spin is spread over several atoms or lies between them. The spin density's absolute value adds up to 0.57 μB per formula unit, and the moments within atomic spheres, without their signs, to 0.12. The state that counts as parallel spins has a net moment of 0.47 μB per formula unit. DFT often gives a metal weak moments that the real one lacks, so this one's may not be real."], "on_the_method": {"known_error": "On compounds with a large volume per atom in our tests, it missed measured formation enthalpies by 0.06 eV per atom and volumes by 1.7% on average. Its competing phases and elements may have used any of our builds. Put on one zero, their energies agreed within 0.13 meV per atom in nine of ten, but about one magnetic run in fifty ended in another state."}}, "run_times": {"relaxation_and_ground_state": ["The learned potential PET-OMat, first guess at the structure, which DFT may not use (10 atoms): 10 s on 4 vCPUs (AMD EPYC).", "Our DFT code, r²SCAN+rVV10 single point, 2 runs (10 atoms): 9 s (120 k-points, light settings) and 13 s (45 k-points, spin-polarised) on 4 vCPUs (AMD EPYC).", "Our DFT code, r²SCAN+rVV10 single point, 19 runs: from 7 s (10 atoms, 120 k-points, spin-polarised, light settings) to 2.1 min (40 atoms, 64 k-points, spin-polarised, light settings) on 16 vCPUs (AMD EPYC), summing to 6.9 min.", "Our DFT code, r²SCAN+rVV10 relaxation, 2 runs (10 atoms): 14 s (128 k-points, 6 steps) and 20 s (120 k-points, spin-polarised, 7 steps) on 16 vCPUs (AMD EPYC).", "Our DFT code, r²SCAN+rVV10 single point, 6 runs (spin-polarised): from 1.8 min (20 atoms, 360 k-points) to 12 min (40 atoms, 120 k-points) on 16 vCPUs (Intel Xeon), summing to 26 min.", "Our DFT code, r²SCAN+rVV10 single point, 24 runs (spin-polarised): from 44 s (10 atoms, 72 k-points, light settings) to 13 min (20 atoms, 40 k-points, light settings) on 4 vCPUs (Intel Xeon), summing to 80 min.", "Our DFT code, r²SCAN+rVV10 single point (40 atoms, 120 k-points, spin-polarised): 2.5 min on 32 vCPUs (Intel Xeon).", "Our DFT code, r²SCAN+rVV10 single point with band energies (20 atoms, 160 k-points, bands at 98 k-points, spin-polarised): 1.9 min on 16 vCPUs (Intel Xeon).", "Our DFT code, r²SCAN+rVV10 single point with density of states (20 atoms, 32 k-points, 256-point k-mesh for the density of states, spin-polarised): 7.1 min on 4 vCPUs (Intel Xeon).", "Our DFT code, r²SCAN+rVV10+SOC single point with density of states (20 atoms, 32 k-points, 256-point k-mesh for the density of states): 22 min on 16 vCPUs (Intel Xeon).", "Together these used 23 vCPU-hours."]}}